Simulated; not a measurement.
{"series": "Responses to fields and strains: Hf0.5Zr0.5O2 with n C on anion sites and n anion vacancies, in a cell of 32 formula units, stress-free", "what_changes": "the number n", "about": "These values are gathered from the members' own records, and the series may have further members that aren't given here. A pair of members is compared in the methods that have both. The methods disagree on it if two put it in opposite orders, each by more than any stated margin, and it's otherwise too close to tell if one is within that margin. Signs are counted likewise. A percentage is null where the mean size is within the margin. Agreement between methods doesn't show that they're right.", "quantities": [{"quantity": "the polar phase's mean static permittivity", "methods_and_checks": ["DFT, for one domain at 0 K, from structures that the learned potential PET-MAD proposed. Each functional has its own relaxations. Against measurements, the static permittivity of stress-free cells in r²SCAN+rVV10 had errors of −31 to +145% (8 values) in HfO2 and its alloys and −11 to +27% (6 values) in ZrO2 and its alloys."], "members": [{"member": "n = 0 (Hf16Zr16O64)", "r²SCAN+rVV10": 22.9, "r²SCAN": 23.6, "PBEsol": 24.2, "LDA": 22.7, "HSE06": 22.7}, {"member": "n = 1 (Hf16Zr16CO62)", "r²SCAN+rVV10": 24.6, "r²SCAN": 25.4, "PBEsol": 26.1, "LDA": 24.8, "HSE06": 24.3}, {"member": "n = 2 (Hf16Zr16C2O60)", "r²SCAN+rVV10": 24.4, "r²SCAN": 25.0, "PBEsol": 25.7, "LDA": 24.6, "HSE06": 24.0}], "agreement": {"margin": 0.2, "all methods": {"on_each_member's_sign": {"agree": 3, "disagree": 0}, "on_each_pair's_order": {"agree": 2, "disagree": 0, "too_close_to_tell": 1}}, "r²SCAN against r²SCAN+rVV10": {"on_each_member's_sign": {"agree": 3, "disagree": 0}, "on_each_pair's_order": {"agree": 2, "disagree": 0, "too_close_to_tell": 1}, "mean_difference": 0.7, "mean_absolute_difference_as_percent_of_the_mean_size": 2.9, "mean_absolute_difference_in_changes_between_members_as_percent_of_their_mean_size": 11.8}, "PBEsol against r²SCAN+rVV10": {"on_each_member's_sign": {"agree": 3, "disagree": 0}, "on_each_pair's_order": {"agree": 2, "disagree": 0, "too_close_to_tell": 1}, "mean_difference": 1.37, "mean_absolute_difference_as_percent_of_the_mean_size": 5.7, "mean_absolute_difference_in_changes_between_members_as_percent_of_their_mean_size": 11.8}, "LDA against r²SCAN+rVV10": {"on_each_member's_sign": {"agree": 3, "disagree": 0}, "on_each_pair's_order": {"agree": 2, "disagree": 0, "too_close_to_tell": 1}, "mean_difference": 0.0667, "mean_absolute_difference_in_changes_between_members_as_percent_of_their_mean_size": 23.5}, "HSE06 against r²SCAN+rVV10": {"on_each_member's_sign": {"agree": 3, "disagree": 0}, "on_each_pair's_order": {"agree": 2, "disagree": 0, "too_close_to_tell": 1}, "mean_difference": -0.3, "mean_absolute_difference_as_percent_of_the_mean_size": 1.3, "mean_absolute_difference_in_changes_between_members_as_percent_of_their_mean_size": 11.8}}}, {"quantity": "the polar phase's e33, in C/m²", "methods_and_checks": ["DFT, for one domain at 0 K, from structures that the learned potential PET-MAD proposed. Each functional has its own relaxations. Signs are for an axis along the polarisation, as counted from the fluorite structure. This quantity wasn't checked against measurements in HfO2 or ZrO2."], "members": [{"member": "n = 0 (Hf16Zr16O64)", "r²SCAN+rVV10": -1.52, "r²SCAN": -1.37, "PBEsol": -1.44, "LDA": -1.61, "HSE06": -1.35}, {"member": "n = 1 (Hf16Zr16CO62)", "r²SCAN+rVV10": -1.11, "r²SCAN": -0.99, "PBEsol": -1.06, "LDA": -1.21, "HSE06": -0.96}, {"member": "n = 2 (Hf16Zr16C2O60)", "r²SCAN": -0.7, "PBEsol": -0.77, "LDA": -0.87, "HSE06": -0.68}]}, {"quantity": "the polar phase's d33 with its plane clamped, in pm/V", "methods_and_checks": ["DFT, for one domain at 0 K, from structures that the learned potential PET-MAD proposed. Each functional has its own relaxations. Signs are for an axis along the polarisation, as counted from the fluorite structure. This quantity wasn't checked against measurements in HfO2 or ZrO2."], "members": [{"member": "n = 0 (Hf16Zr16O64)", "r²SCAN+rVV10": -3.88, "r²SCAN": -3.48, "PBEsol": -3.82, "LDA": -4.16, "HSE06": -3.32}, {"member": "n = 1 (Hf16Zr16CO62)", "r²SCAN+rVV10": -2.72, "r²SCAN": -2.41, "PBEsol": -2.69, "LDA": -2.95, "HSE06": -2.29}, {"member": "n = 2 (Hf16Zr16C2O60)", "r²SCAN": -1.68, "PBEsol": -1.94, "LDA": -2.08, "HSE06": -1.6}]}, {"quantity": "the tetragonal phase's mean static permittivity", "methods_and_checks": ["DFT, for one domain at 0 K, from structures that the learned potential PET-MAD proposed. Each functional has its own relaxations. Against measurements, the static permittivity of stress-free cells in r²SCAN+rVV10 had errors of −31 to +145% (8 values) in HfO2 and its alloys and −11 to +27% (6 values) in ZrO2 and its alloys."], "members": [{"member": "n = 0 (Hf16Zr16O64)", "r²SCAN+rVV10": 60.2, "r²SCAN": 77.3, "PBEsol": 63.4, "LDA": 46.2, "HSE06": 62.9}, {"member": "n = 1 (Hf16Zr16CO62)", "note": "In r²SCAN and HSE06 the tetragonal cell has distorted with the cell's own period, and only 71 to 75% of the Hf and Zr that could have eight bonds keep them. That can halve its permittivity. The other methods are in a less distorted form. In r²SCAN+rVV10 the tetragonal cell would deform if it were wholly free, so its permittivity is only that of a held cell. The other methods weren't tested for that.", "PBEsol": 52.4, "LDA": 45.9, "HSE06": 59.8}, {"member": "n = 2 (Hf16Zr16C2O60)", "note": "In r²SCAN and HSE06 the tetragonal cell has distorted with the cell's own period, and only 67 to 79% of the Hf and Zr that could have eight bonds keep them. That can halve its permittivity. The other methods are in a less distorted form.", "r²SCAN+rVV10": 42.1, "r²SCAN": 45.7, "PBEsol": 45.3, "LDA": 39.1, "HSE06": 42.1}]}, {"quantity": "the monoclinic phase's mean static permittivity", "methods_and_checks": ["DFT, for one domain at 0 K, from structures that the learned potential PET-MAD proposed. Each functional has its own relaxations. Against measurements, the static permittivity of stress-free cells in r²SCAN+rVV10 had errors of −31 to +145% (8 values) in HfO2 and its alloys and −11 to +27% (6 values) in ZrO2 and its alloys."], "members": [{"member": "n = 0 (Hf16Zr16O64)", "r²SCAN+rVV10": 18.5, "r²SCAN": 18.8, "PBEsol": 19.4, "LDA": 18.5, "HSE06": 18.1}, {"member": "n = 1 (Hf16Zr16CO62)", "r²SCAN+rVV10": 18.4, "r²SCAN": 18.8, "PBEsol": 19.4, "LDA": 18.4, "HSE06": 18.1}, {"member": "n = 2 (Hf16Zr16C2O60)", "r²SCAN+rVV10": 18.5, "r²SCAN": 18.9, "PBEsol": 19.4, "LDA": 18.4, "HSE06": 18.2}], "agreement": {"margin": 0.2, "all methods": {"on_each_member's_sign": {"agree": 3, "disagree": 0}, "on_each_pair's_order": {"agree": 0, "disagree": 0, "too_close_to_tell": 3}}, "r²SCAN against r²SCAN+rVV10": {"on_each_member's_sign": {"agree": 3, "disagree": 0}, "on_each_pair's_order": {"agree": 0, "disagree": 0, "too_close_to_tell": 3}, "mean_difference": 0.367, "mean_absolute_difference_as_percent_of_the_mean_size": 2.0, "mean_absolute_difference_in_changes_between_members_as_percent_of_their_mean_size": null}, "PBEsol against r²SCAN+rVV10": {"on_each_member's_sign": {"agree": 3, "disagree": 0}, "on_each_pair's_order": {"agree": 0, "disagree": 0, "too_close_to_tell": 3}, "mean_difference": 0.933, "mean_absolute_difference_as_percent_of_the_mean_size": 5.1, "mean_absolute_difference_in_changes_between_members_as_percent_of_their_mean_size": null}, "LDA against r²SCAN+rVV10": {"on_each_member's_sign": {"agree": 3, "disagree": 0}, "on_each_pair's_order": {"agree": 0, "disagree": 0, "too_close_to_tell": 3}, "mean_difference": -0.0333, "mean_absolute_difference_as_percent_of_the_mean_size": 0.2, "mean_absolute_difference_in_changes_between_members_as_percent_of_their_mean_size": null}, "HSE06 against r²SCAN+rVV10": {"on_each_member's_sign": {"agree": 3, "disagree": 0}, "on_each_pair's_order": {"agree": 0, "disagree": 0, "too_close_to_tell": 3}, "mean_difference": -0.333, "mean_absolute_difference_as_percent_of_the_mean_size": 1.8, "mean_absolute_difference_in_changes_between_members_as_percent_of_their_mean_size": null}}}]}